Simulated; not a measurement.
{"formula": "Cs3KNa2Bi2", "space_group": "P3m1", "property": "band gap", "method": {"name": "HSE06, without phonons or spin–orbit coupling, but for the values that name the coupling", "program": "dft", "known_error": "In our tests on 56 compounds of Tl, Pb or Bi, HSE06 without spin–orbit coupling missed the measured gap by 0.5 eV on average, and was usually too wide."}, "notes": ["The change that spin–orbit coupling makes to the gap is from HSE06 made self-consistent with it.", "In our tests on 16 gaps under 4 eV, HSE06 with the coupling was 0.2 eV narrower than measured on average, and it can be 1 eV narrower in an ionic crystal."], "caution": "Some of these results are doubtful; see the notes after them.", "values": {"band_gap_eV": 0.54, "gap_type": "direct", "valence_top_at": "Γ", "conduction_bottom_at": "Γ", "least_direct_gap_eV": 0.54, "band_gap_with_spin_orbit_eV": 0.0}, "structure": {"cell": {"a": 5.819, "c": 12.228}, "sites": [["Cs", "1a", 0, 0, 0], ["Cs", "1a", 0, 0, 0.3305], ["Cs", "1b", "1/3", "2/3", 0.5056], ["K", "1b", "1/3", "2/3", 0.8288], ["Na", "1c", "2/3", "1/3", 0.1606], ["Na", "1c", "2/3", "1/3", 0.6844], ["Bi", "1a", 0, 0, 0.6768], ["Bi", "1b", "1/3", "2/3", 0.1618]], "relaxed_in": "r²SCAN+rVV10", "starting_structure": "a calculated one from the Open Quantum Materials Database"}, "ground_state": {"method": "r²SCAN+rVV10", "program": "dft", "energy_above_hull_meV_per_atom": 16, "band_gap_eV": 0.43, "band_gap_with_spin_orbit_eV": 0.0, "magnetic_order": "none"}, "notes_on_the_results": {"notes": ["With the coupling, any gap is under 0.05 eV."]}, "run_times": {"this_property": ["HSE06 single point with band energies, 3 runs (8 atoms): from 22 s (18 k-points, bands at 2 k-points) to 79 s (75 k-points, bands at 5 k-points) on 16 vCPUs (Intel Xeon), summing to 2.2 min.", "HSE06+SOC single point (8 atoms, 36 k-points): 2.9 min on 16 vCPUs (Intel Xeon).", "Together these used 81 vCPU-minutes."]}}